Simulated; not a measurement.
{"formula": "ZrTaGa2", "space_group": "Pnma", "property": "optical response and colour of a metal", "method": {"name": "r²SCAN", "program": "dft", "known_error": "In our tests on 21 metals, its reflectance near 633 nm missed the measured one by 4 percentage points in the median, but by 19 to 28 in copper, TiN and AuAl₂, and in an earlier test by 38 in VN."}, "notes": ["The spectrum is that of independent particles, without local fields or spin–orbit coupling. The free electrons' damping isn't calculated, but taken as 0.1 eV. The transitions between bands are smeared by 0.1 eV, and their lifetimes, which would smooth peaks and dips, are left out.", "A reflectance is a flat surface's at normal incidence, and the colour is that of its mirror reflection in daylight. They and ε are means over polarisations. The film is free-standing and has that mean ε, and the sunlight is AM1.5G. The sphere is far smaller than the wavelength, and a value for a range is a mean over photon energy.", "The lowest plasmon is taken as the first energy at which ε₁ rises through zero with an ε₂ under 2, or under 5 if that zero is sharp. The strongest peak of energy loss can lie far higher. Over 8 eV ε₁ often grazes zero, so the plasmon can be many eV wide, and another zero could have counted. Its energy hasn't been tested against measurement."], "values": {"unscreened_plasma_energy_of_free_electrons_eV": 3.35, "least_unscreened_plasma_energy_over_polarisations_eV": 2.83, "polarisation_of_plasmon_and_onset": "along b", "lowest_plasmon_eV": 17.18, "interband_onset_eV": null, "reflectance_percent": {"450 nm": 46, "550 nm": 49, "633 nm": 53, "650 nm": 53}, "permittivity_at_633_nm": {"ε1": 3.7, "ε2": 22}, "interband_ε2": {"0.5 eV": 49, "0.75 eV": 41, "1 eV": 31, "1.25 eV": 26, "1.5 eV": 25, "2 eV": 21, "3 eV": 16, "5 eV": 13}, "colour_CIELAB": {"L*": 76, "a*": 2, "b*": 3, "C*": 4}, "sunlight_absorbed_by_an_opaque_piece_percent": 46, "daylight_through_a_10_nm_film_percent": 24, "width_of_hyperbolic_range_eV": 0.0, "absorption_of_a_small_sphere_in_water_um2_per_um3": {"400 to 700 nm": 13, "700 to 1350 nm": 5.0}, "mean_interband_ε2_from_800_to_2500_nm": 33}, "structure": {"cell": {"a": 7.325, "b": 3.69, "c": 10.51}, "sites": [["Zr", "4c", 0.2285, 0.25, 0.1995], ["Ta", "4c", 0.4506, 0.25, 0.9061], ["Ga", "4c", 0.0703, 0.25, 0.843], ["Ga", "4c", 0.2951, 0.25, 0.4864]], "relaxed_in": "r²SCAN", "starting_structure": "a calculated one from the Alexandria database"}, "ground_state": {"method": "r²SCAN", "program": "dft", "energy_above_hull_meV_per_atom": 94, "magnetic_order": "none"}, "notes_on_the_results": {"notes": ["The free electrons' plasma energy is 3.35 eV (2.9 along a, 4.2 along b and 2.8 along c). The plasmon is given for light polarised along b, where the crystal conducts best. That polarisation's ε₁ first rises through zero at 1.28 eV, but with an ε₂ of 25 that is too damped to count as a plasmon. The lowest zero that is sharp, or has little loss, is the plasmon at 17.18 eV.", "For light polarised along b, the ε₂ of the transitions between bands is already over 1 at 0.3 eV, the lowest energy that is looked at, so no onset is given. A clear window, in which it stays under 1 just above the plasmon, is looked for only where the plasmon lies under 5 eV.", "At 633 nm, depending on the polarisation, it reflects 51% along a, 53% along b and 54% along c, a contrast of 3 points.", "The absorption of a small sphere of it in water has no strong, clear peak between 0.5 and 5 eV, but rises to 39 μm² per μm³ by 5 eV. The sphere's plasmon needs ε₁ near −3.5 and a small ε₂.", "From 4.05 eV to 5.00 eV, ε₁ is negative for one polarisation and positive for another, and that is the widest of several such stretches. But to count as hyperbolic it has to be larger in size than ε₂ in both, and no such range is 0.05 eV wide. Within that stretch it comes nearest at 4.40 eV, where ε is 1.9 + 13i along a, −1.9 + 14i along b and 1.4 + 13i along c."]}, "run_times": {"this_property": ["r²SCAN single point with independent-particle optics (16 atoms, 216 k-points, 108-point k-mesh for the optics, 228 bands, k·p interpolation between the k-points): 5.5 min on 4 vCPUs (Intel Xeon)."]}}